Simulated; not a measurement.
{"formula": "LaBiGeO5", "space_group": "Pbca", "property": "refractive index and optical absorption", "method": {"name": "r²SCAN with spin–orbit coupling, by independent particles, with the shift that would give HSE06's gap without the coupling, and without excitons, local fields or phonons", "program": "dft", "known_error": "In our tests it missed 15 measured gaps of compounds of Tl, Pb or Bi by 0.4 eV on average, mostly too low, and eight refractive indices were 4% too high."}, "notes": ["Each transition is smeared by 0.1 eV, which limits how well an onset is placed.", "r²SCAN misplaces the f levels of La, so the transitions from or to them are unreliable.", "The remaining notes are on the crystal's structure and ground state.", "With spin–orbit coupling a gap in r²SCAN is usually too narrow, so it needn't be nearer the real one than the gap without."], "caution": "The crystal's structure or ground state is in some doubt; see the notes after the results.", "structure": {"cell": {"a": 5.542, "b": 15.465, "c": 11.601}, "sites": [["La", "8c", 0.0102, 0.0531, 0.1402], ["Bi", "8c", 0.0526, 0.7406, 0.1539], ["Ge", "8c", 0.0111, 0.1016, 0.5926], ["O", "8c", 0.0636, 0.1986, 0.671], ["O", "8c", 0.1216, 0.5233, 0.8196], ["O", "8c", 0.1726, 0.6307, 0.0256], ["O", "8c", 0.2006, 0.5704, 0.5436], ["O", "8c", 0.2435, 0.1569, 0.2628]], "relaxed_in": "r²SCAN", "starting_structure": "a guess, made by putting other elements into another crystal's structure, and relaxing or resizing it with learned potentials"}, "values": {"refractive_index_at_long_wavelengths": 2.01, "electronic_permittivity": 4.06, "refractive_index_at_589_nm": 2.07, "refractive_index_at_589_nm_by_polarisation": {"along a": 2.08, "along b": 2.06, "along c": 2.06}, "birefringence_at_long_wavelengths": 0.018, "birefringence_at_589_nm": 0.019, "abbe_number": 27, "onset_of_direct_absorption_at_1_per_μm_eV": 4.69, "onset_above_band_gap_eV": 0.19, "onset_of_direct_absorption_at_10_per_μm_eV": 4.86, "direct_absorption_at_589_nm_per_μm": 0, "efficiency_of_an_ideal_solar_cell_0.5_μm_thick_by_direct_absorption_percent": 0.0}, "ground_state": {"method": "r²SCAN", "program": "dft", "energy_above_hull_meV_per_atom": 0, "magnetic_order": "none"}, "notes_on_the_results": {"notes": ["Every transition is moved up by 0.81 eV, which without the coupling would make the least direct gap 4.91 eV, as in HSE06. The coupling narrows r²SCAN's least direct gap by 0.34 eV, to 3.76 eV, which the shift makes 4.56 eV. It narrows r²SCAN's band gap by 0.34 eV, and the same change turns the 4.84 eV in HSE06 into 4.50 eV.", "Some polarisation reaches 1 per μm at 4.65 eV, and at 4.75 eV all of them do, a spread of 0.10 eV. By axis, it is first reached at 4.73 eV along a, 4.65 eV along b and 4.75 eV along c.", "Up to 12 eV, the mean ε₂, smoothed by 0.1 eV, has peaks of 3.2 at 5.6 eV, 4.8 at 7.7 eV and 3.5 at 10.7 eV.", "Without the coupling, by the same functional and shift, absorption would reach 1 per μm at 5.06 eV, which is 0.22 eV above its band gap of 4.84 eV; the spread between polarisations would be 0.14 eV; the index at 589 nm would be 2.04; the Abbe number would be 31.0; a film's efficiency would be 0.0%.", "The remaining notes are on the crystal's structure and ground state.", "The ground state's band edges weren't searched for again with spin–orbit coupling, so its gap with that may be too wide.", "Without spin–orbit coupling, a wide gap in r²SCAN of an oxide of Bi is typically within about 10% of the measured edge of absorption."]}, "run_times": {"this_property": ["r²SCAN single point (64 atoms, 8 k-points): 37 s on 4 vCPUs (AMD EPYC).", "HSE06 single point with band energies (64 atoms, 6 k-points, bands at 6 k-points): 64 s on 32 vCPUs (Intel Xeon).", "r²SCAN+SOC single point with band energies (64 atoms, 8 k-points, with a search for the band edges over many further k-points): 90 s on 16 vCPUs (AMD EPYC).", "r²SCAN+SOC single point with independent-particle optics (64 atoms, 30 k-points, 240-point k-mesh for the optics, 1,160 bands): 43 min on 16 vCPUs (AMD EPYC).", "r²SCAN single point with independent-particle optics, 2 runs (64 atoms, 580 bands): 3.1 min (16 k-points, 8-point k-mesh for the optics, k·p interpolation between the k-points) and 4.9 min (30 k-points, 240-point k-mesh for the optics) on 16 vCPUs (AMD EPYC).", "Together these used 15 vCPU-hours."]}}